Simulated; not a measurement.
{"series": "HI* → H* + I* on Mo₃Si(110)", "what_changes": "the layer that covers the face", "about": "These values are gathered from the members' own records, and the series may have further members that aren't given here. A pair of members is compared in the methods that have both. The methods disagree on it if two put it in opposite orders, each by more than any stated margin, and it's otherwise too close to tell if one is within that margin. Signs are counted likewise. A percentage is null where the mean size is within the margin. Agreement between methods doesn't show that they're right.", "quantities": [{"quantity": "the top above the free molecule, in eV", "methods_and_checks": ["Plane-wave PAW DFT. rev-vdW-DF2 made the structures and vibrations, from starts that learned potentials proposed, and r²SCAN+rVV10, optB88-vdW and RPBE are single points on those structures. optB88-vdW is close kin to rev-vdW-DF2, so their agreement shows little. RPBE has no dispersion, so it binds large fragments too weakly, to the slab and to each other. A star marks what is adsorbed. Energies are electronic, with no zero-point energy unless they say so. PET-MAD ran with D3 dispersion. A covered cell keeps its whole layer, and no barrier to getting through that is counted. Against 15 barriers of small molecules on Ru, Rh, Ir and NiAl, derived from measurements (three are those of functionals that match molecular beams, one of them RPBE), the mean absolute error was 0.41 eV (46% of the mean size) in rev-vdW-DF2, 0.50 (55%) in r²SCAN+rVV10, 0.35 (39%) in optB88-vdW and 0.16 (18%) in RPBE. On average rev-vdW-DF2 put the 7 from the gas 0.56 eV (77%) too low, the 5 splittings on the surface 0.29 eV (31%) too low and the 3 recombinations 0.28 eV (22%) too high. In rev-vdW-DF2, 29 differences between them of over 0.2 eV (0.87 on average) were 58% off, and 86% had the right sign. So rev-vdW-DF2 missed our pass mark (0.2 eV and 25%, with differences under 50% off and 85% right in sign). RPBE met it. Trends between faces are barely tested. No measured case had a halogen, a precursor or a large ligand, or was on Mo or a silicide. That check is of clean faces. Among spectators only two values were checked, water's binding among O on Ru and CO's barrier to burning among O on Rh (with 0.44 of a layer, against the measured 0.5), and the mean absolute error was 0.18 eV (20% of the mean size) in rev-vdW-DF2, 0.33 (37%) in r²SCAN+rVV10, 0.18 (21%) in optB88-vdW and 0.27 (30%) in RPBE. These are too few for a pass."], "members": [{"member": "none", "rev-vdW-DF2": -0.44, "r²SCAN+rVV10": -0.44, "optB88-vdW": -0.44, "RPBE": 0.1}, {"member": "I*, 9 in the cell, or 6.7 a nm²", "note": "Its own record lists doubts.", "rev-vdW-DF2": 0.16, "r²SCAN+rVV10": 0.22, "optB88-vdW": 0.11, "RPBE": 0.95}], "agreement": {"margin": 0.05, "all methods but RPBE": {"on_each_member's_sign": {"agree": 2, "disagree": 0}, "on_each_pair's_order": {"agree": 1, "disagree": 0}}, "all methods": {"on_each_member's_sign": {"agree": 1, "disagree": 1}, "on_each_pair's_order": {"agree": 1, "disagree": 0}}, "r²SCAN+rVV10 against rev-vdW-DF2": {"on_each_member's_sign": {"agree": 2, "disagree": 0}, "on_each_pair's_order": {"agree": 1, "disagree": 0}, "mean_difference": 0.03, "mean_absolute_difference_as_percent_of_the_mean_size": 10.0, "mean_absolute_difference_in_changes_between_members_as_percent_of_their_mean_size": 10.0}, "optB88-vdW against rev-vdW-DF2": {"on_each_member's_sign": {"agree": 2, "disagree": 0}, "on_each_pair's_order": {"agree": 1, "disagree": 0}, "mean_difference": -0.025, "mean_absolute_difference_as_percent_of_the_mean_size": 8.3, "mean_absolute_difference_in_changes_between_members_as_percent_of_their_mean_size": 8.3}, "RPBE against rev-vdW-DF2": {"on_each_member's_sign": {"agree": 1, "disagree": 1}, "on_each_pair's_order": {"agree": 1, "disagree": 0}, "mean_difference": 0.665, "mean_absolute_difference_as_percent_of_the_mean_size": 221.7, "mean_absolute_difference_in_changes_between_members_as_percent_of_their_mean_size": 41.7}}}]}